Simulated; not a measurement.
{"formula": "Na3Ir(NO2)6", "space_group": "R-3m", "property": "band gap under pressure", "method": {"name": "r²SCAN, from cells of slightly less and more volume with the shape and atoms relaxed, at 0 K", "program": "dft", "known_error": "In our tests of r²SCAN on nine mostly stiff crystals without moments, the gap's dE/d ln V was on average 1.0 eV from the measured one and its dE/dP 7 meV per GPa, though a soft crystal's error per GPa can be many times that."}, "notes": ["The slopes leave out spin–orbit coupling, which can change them.", "The remaining notes are on the crystal's structure and ground state.", "In our tests on compounds of Rh, Ir, Pd, Pt or Au with oxygen or a halogen, the gap in r²SCAN was typically 30 to 50% narrower than HSE06's, which may itself be too wide."], "caution": "Some of these results are doubtful; see the notes after them.", "structure": {"cell": {"a": 7.945, "c": 14.698}, "sites": [["Na", "3a", 0, 0, 0], ["Na", "6c", 0, 0, 0.2327], ["Ir", "3b", 0, 0, 0.5], ["N", "18h", 0.1256, 0.8744, 0.5771], ["O", "18h", 0.1243, 0.8757, 0.6608], ["O", "18h", 0.1283, 0.8717, 0.1292]], "relaxed_in": "r²SCAN", "starting_structure": "a calculated one from the Materials Project"}, "values": {"gap_slope_with_pressure_meV_per_GPa": -21.3, "gap_slope_with_log_volume_eV": 0.81, "least_direct_gap_slope_with_log_volume_eV": 0.79, "hydrostatic_bulk_modulus_GPa": 38.1}, "ground_state": {"method": "r²SCAN", "program": "dft", "energy_above_hull_meV_per_atom": 72, "band_gap_eV": 3.01, "band_gap_with_spin_orbit_eV": 2.95, "magnetic_order": "none"}, "notes_on_the_results": {"notes": ["With 2% less and more volume (steps of 0.02 in ln V), and the shape and atoms relaxed, the pressure changes by +0.81 and −0.71 GPa, which is a bulk modulus of 38.1 GPa. Each 1% of volume changes a by 0.32% and c by 0.37%.", "The r²SCAN gap changes by −17 meV when squeezed and by +16 meV when stretched, so dE/d ln V is 0.81 eV and dE/dP is −21.3 meV per GPa.", "The least direct gap changes by −16 meV when squeezed and by +15 meV when stretched, so its dE/d ln V is 0.79 eV and its dE/dP is −20.8 meV per GPa.", "A slope of under 1 eV in the volume is within the method's error, so even its sign is unsure."]}, "run_times": {"this_property": ["r²SCAN relaxation in a fixed cell, 7 runs (22 atoms, 175 k-points): from 10 s (2 steps) to 18 s (5 steps) on 16 vCPUs (AMD EPYC), summing to 98 s.", "r²SCAN single point with band energies, 3 runs (22 atoms, 50 k-points, bands at 26 k-points): 15 s each on 4 vCPUs (AMD EPYC), summing to 45 s.", "Together these used 29 vCPU-minutes."]}}